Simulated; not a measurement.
{"material": "monolayer WSe₂ on Y(10-10)", "family": "contacts to monolayer semiconductors", "design": {"channel": "WSe2", "contact": "Y", "face": "(10-10)"}, "system": "monolayer WSe₂ on Y(10-10)", "channel": "WSe₂", "contact": "Y", "contact_structure": "hcp", "contact_face": "(10-10)", "method": "One unstrained sheet on a slab of the contact, relaxed in r²SCAN+rVV10 by our DFT code, with 0.1 eV of Gaussian smearing, from a structure that the learned potential PET-MAD had chosen and relaxed. The free sheet's HSE06 band edges, with spin–orbit shifts from r²SCAN in VASP, are placed by the electrostatic potential at the sheet's innermost atoms. The values are the cells' weighted mean.", "check_against_measurements": {"summary": "Against published spectra of 18 monolayers on clean conductors (such as those of Bruix et al.), hole barriers were 0.20 eV off (root mean square, and 0.64 at worst), and the change from one channel to another 0.13 eV off, while three monolayer transistors' electron barriers (Xing et al. and Liu et al.) were 0.16 to 0.63 eV under the calculated ones. The change from one contact to another is much less sure: in those spectra it was 0.23 eV off, no better than predicting no change (0.20), and in devices, mostly of thicker flakes that were calculated as one sheet, it was 0.34 eV off against 0.42, a gain that rests on one laboratory's series, with only 5 of 14 large calculated changes measured at half their size or more. One more measured contact gave no result, as its relaxation didn't settle. A later comparison, with one spectrum each of MoSSe, WSSe, PtTe₂, phosphorene, arsenene and PbI₂ (such as that of Sakano et al.), was worse: their hole barriers were 0.38 eV off (0.73 for phosphorene), and a change of channel 0.41 eV, against 0.73 for predicting none. Beyond those, only the dichalcogenides of Mo and W, PtSe₂, InSe and GaSe were compared. The other properties, the metallic compounds and most of the other contacts weren't.", "properties": {"electron barrier": {"bar": "missed, with an error of 0.23 eV in a change of contact in spectra, against 0.20 for predicting no change, though it met the bar in devices and, over all the spectra, for a change of channel", "least_change_taken_as_resolved": "0.45 eV"}, "hole barrier": {"bar": "missed, with an error of 0.23 eV in a change of contact in spectra, against 0.20 for predicting no change, though it met the bar in devices and, over all the spectra, for a change of channel", "least_change_taken_as_resolved": "0.45 eV"}}, "failed": {"a barrier's change between two contacts, against spectra": "an error in a change of 0.23 eV, against a bar of 0.40 and 0.20 for predicting no change, though it beat that against devices"}}, "limits": "This is an ideal, clean and static contact to an undoped sheet, unlike a metal that is evaporated straight onto one. The free sheet's edges are moved rigidly, which leaves out the contact's screening of the gap and the mixing of their states. Barriers read from transistors can be far lower. Only pure Fe, Co and Ni have spin, and no charge density wave is looked for, though a contact's free top layer can relax into one. The sheet can shift one thin slab's work function by up to about 0.3 eV.", "caution": "Some of these results are doubtful; see the notes after them.", "definitions": "The electron barrier is the sheet's conduction edge less the Fermi level, and the hole barrier the Fermi level less its valence edge. The spacing is between the two facing planes of atoms. The work of separation parts the two without letting either relax.", "free_sheet": {"structure": "2H", "lattice_A": [3.299, 3.299], "ionisation_energy_eV": 5.229, "electron_affinity_eV": 3.48}, "values": {"electron_barrier_eV": 0.949, "hole_barrier_eV": 0.8, "work_function_of_slab_underside_eV": 3.492, "vacuum_level_change_on_adding_sheet_eV": 1.031, "rigid_work_of_separation_J_per_m2": 2.042, "spacing_between_outer_planes_A": 2.084}, "cells": [{"contact_thickness": "6 planes", "contact_strains": [0.0116, 0.0079], "area_A2": 169.63, "weight": 0.5, "values": {"electron_barrier_eV": 0.937, "hole_barrier_eV": 0.813, "work_function_of_slab_underside_eV": 3.509, "vacuum_level_change_on_adding_sheet_eV": 0.998, "rigid_work_of_separation_J_per_m2": 2.026, "spacing_between_outer_planes_A": 2.082}, "largest_force_eV_per_A": 0.019, "structure_from_learned_potential": {"cell_A": [[0.0, 5.714, 0.0], [-29.689, 0.0, 0.0], [0.0, 0.0, 26.91]], "symbols": ["W", "Se", "Se", "W", "Se", "Se", "W", "Se", "Se", "W", "Se", "Se", "W", "Se", "Se", "W", "Se", "Se", "W", "Se", "Se", "W", "Se", "Se", "W", "Se", "Se", "W", "Se", "Se", "W", "Se", "Se", "W", "Se", "Se", "W", "Se", "Se", "W", "Se", "Se", "W", "Se", "Se", "W", "Se", "Se", "W", "Se", "Se", "W", "Se", "Se", "Y", "Y", "Y", "Y", "Y", "Y", "Y", "Y", "Y", "Y", "Y", "Y", "Y", "Y", "Y", "Y", "Y", "Y", "Y", "Y", "Y", "Y", "Y", "Y", "Y", "Y", "Y", "Y", "Y", "Y", "Y", "Y", "Y", "Y", "Y", "Y", "Y", "Y", "Y", "Y", "Y", "Y", "Y", "Y", "Y", "Y", "Y", "Y"], "positions_A": [[-55.538, 5.954, 17.328], [-55.512, 7.627, 19.197], [-55.578, 7.718, 15.424], [-57.084, 8.391, 17.387], [-57.165, 10.488, 18.924], [-57.285, 10.455, 15.808], [-52.163, 5.908, 17.317], [-52.206, 7.711, 19.028], [-52.118, 7.774, 15.569], [-54.008, 8.399, 17.338], [-53.863, 10.489, 18.878], [-53.859, 10.458, 15.761], [-48.793, 5.938, 17.479], [-48.931, 7.613, 19.342], [-48.659, 7.707, 15.584], [-50.335, 8.397, 17.412], [-50.547, 10.483, 18.944], [-50.369, 10.457, 15.829], [-45.509, 5.868, 17.756], [-45.672, 7.646, 19.507], [-45.377, 7.691, 16.0], [-47.251, 8.389, 17.629], [-47.301, 10.461, 19.182], [-46.993, 10.428, 16.029], [-42.258, 5.876, 18.047], [-42.36, 7.626, 19.838], [-42.156, 7.612, 16.179], [-43.839, 8.416, 17.927], [-44.013, 10.459, 19.505], [-43.716, 10.413, 16.365], [-39.023, 5.856, 18.154], [-39.012, 7.641, 19.91], [-39.041, 7.586, 16.299], [-40.662, 8.404, 18.12], [-40.694, 10.452, 19.725], [-40.585, 10.4, 16.577], [-35.797, 5.864, 17.989], [-35.655, 7.642, 19.747], [-35.906, 7.641, 16.183], [-37.412, 8.433, 18.094], [-37.332, 10.463, 19.704], [-37.501, 10.41, 16.543], [-32.534, 5.918, 17.678], [-32.375, 7.615, 19.519], [-32.7, 7.686, 15.815], [-34.104, 8.389, 17.848], [-34.011, 10.455, 19.418], [-34.33, 10.417, 16.283], [-29.236, 5.901, 17.42], [-29.115, 7.691, 19.145], [-29.318, 7.759, 15.665], [-30.993, 8.413, 17.567], [-30.766, 10.475, 19.111], [-31.048, 10.443, 15.962], [0.166, -0.071, 13.822], [-3.488, -0.075, 13.929], [-7.246, 0.073, 14.034], [-11.228, 0.104, 14.026], [-15.083, -0.016, 14.005], [-18.728, -0.116, 13.796], [-22.343, -0.078, 13.756], [-25.936, -0.132, 13.686], [-27.762, 2.774, 13.159], [-1.712, 2.788, 13.195], [-5.444, 2.841, 13.19], [-9.258, 2.894, 13.162], [-13.078, 2.878, 13.173], [-16.838, 2.791, 13.217], [-20.517, 2.777, 13.167], [-24.121, 2.775, 13.139], [-27.833, 0.0, 10.952], [-1.856, 0.0, 10.952], [-5.567, 0.0, 10.952], [-9.278, 0.0, 10.952], [-12.989, 0.0, 10.952], [-16.7, 0.0, 10.952], [-20.411, 0.0, 10.952], [-24.122, 0.0, 10.952], [-25.978, 2.857, 10.04], [0.0, 2.857, 10.04], [-3.711, 2.857, 10.04], [-7.422, 2.857, 10.04], [-11.133, 2.857, 10.04], [-14.844, 2.857, 10.04], [-18.556, 2.857, 10.04], [-22.267, 2.857, 10.04], [-25.978, 0.0, 7.96], [0.0, 0.0, 7.96], [-3.711, 0.0, 7.96], [-7.422, 0.0, 7.96], [-11.133, 0.0, 7.96], [-14.844, 0.0, 7.96], [-18.556, 0.0, 7.96], [-22.267, 0.0, 7.96], [-24.122, 2.857, 7.0], [-27.833, 2.857, 7.0], [-1.856, 2.857, 7.0], [-5.567, 2.857, 7.0], [-9.278, 2.857, 7.0], [-12.989, 2.857, 7.0], [-16.7, 2.857, 7.0], [-20.411, 2.857, 7.0]]}, "structure_after_dft": {"cell_A": [[0.0, 5.714, 0.0], [-29.689, 0.0, 0.0], [0.0, 0.0, 26.91]], "symbols": ["W", "Se", "Se", "W", "Se", "Se", "W", "Se", "Se", "W", "Se", "Se", "W", "Se", "Se", "W", "Se", "Se", "W", "Se", "Se", "W", "Se", "Se", "W", "Se", "Se", "W", "Se", "Se", "W", "Se", "Se", "W", "Se", "Se", "W", "Se", "Se", "W", "Se", "Se", "W", "Se", "Se", "W", "Se", "Se", "W", "Se", "Se", "W", "Se", "Se", "Y", "Y", "Y", "Y", "Y", "Y", "Y", "Y", "Y", "Y", "Y", "Y", "Y", "Y", "Y", "Y", "Y", "Y", "Y", "Y", "Y", "Y", "Y", "Y", "Y", "Y", "Y", "Y", "Y", "Y", "Y", "Y", "Y", "Y", "Y", "Y", "Y", "Y", "Y", "Y", "Y", "Y", "Y", "Y", "Y", "Y", "Y", "Y"], "positions_A": [[-55.59, 5.921, 17.392], [-55.571, 7.587, 19.254], [-55.608, 7.676, 15.42], [-57.106, 8.324, 17.418], [-57.234, 10.432, 18.952], [-57.318, 10.397, 15.813], [-52.202, 5.851, 17.382], [-52.26, 7.666, 19.08], [-52.153, 7.73, 15.614], [-54.065, 8.322, 17.393], [-53.914, 10.431, 18.926], [-53.893, 10.398, 15.797], [-48.863, 5.888, 17.554], [-49.0, 7.559, 19.407], [-48.714, 7.668, 15.59], [-50.388, 8.337, 17.474], [-50.61, 10.42, 19.012], [-50.412, 10.395, 15.859], [-45.546, 5.74, 17.799], [-45.738, 7.585, 19.492], [-45.46, 7.638, 16.045], [-47.37, 8.345, 17.676], [-47.361, 10.406, 19.242], [-47.053, 10.381, 16.037], [-42.338, 5.751, 18.053], [-42.38, 7.588, 19.764], [-42.244, 7.566, 16.24], [-43.939, 8.451, 17.948], [-44.055, 10.414, 19.579], [-43.777, 10.359, 16.326], [-39.075, 5.887, 18.085], [-39.058, 7.553, 19.95], [-39.119, 7.496, 16.006], [-40.615, 8.301, 18.099], [-40.688, 10.383, 19.682], [-40.643, 10.321, 16.55], [-35.851, 5.798, 17.909], [-35.736, 7.633, 19.604], [-35.955, 7.647, 16.139], [-37.611, 8.302, 18.025], [-37.414, 10.383, 19.602], [-37.587, 10.318, 16.484], [-32.594, 5.874, 17.653], [-32.443, 7.567, 19.492], [-32.759, 7.683, 15.69], [-34.075, 8.377, 17.775], [-34.09, 10.42, 19.367], [-34.393, 10.397, 16.174], [-29.279, 5.846, 17.429], [-29.191, 7.661, 19.13], [-29.351, 7.727, 15.662], [-31.067, 8.362, 17.548], [-30.836, 10.429, 19.095], [-31.088, 10.404, 15.925], [0.166, -0.095, 13.814], [-3.462, -0.132, 13.871], [-7.229, 0.068, 14.073], [-11.208, 0.128, 14.042], [-15.131, -0.028, 13.994], [-18.767, -0.166, 13.796], [-22.368, -0.11, 13.786], [-25.945, -0.196, 13.692], [-27.764, 2.778, 13.236], [-1.664, 2.795, 13.241], [-5.364, 2.816, 13.299], [-9.229, 2.903, 13.182], [-13.132, 2.884, 13.221], [-16.885, 2.797, 13.327], [-20.566, 2.777, 13.231], [-24.137, 2.77, 13.226], [-27.833, 0.0, 10.975], [-1.856, 0.0, 10.975], [-5.567, 0.0, 10.975], [-9.278, 0.0, 10.975], [-12.989, 0.0, 10.975], [-16.7, 0.0, 10.975], [-20.411, 0.0, 10.975], [-24.122, 0.0, 10.975], [-25.978, 2.857, 10.039], [0.0, 2.857, 10.039], [-3.711, 2.857, 10.039], [-7.422, 2.857, 10.039], [-11.133, 2.857, 10.039], [-14.844, 2.857, 10.039], [-18.556, 2.857, 10.039], [-22.267, 2.857, 10.039], [-25.978, 0.0, 8.011], [0.0, 0.0, 8.011], [-3.711, 0.0, 8.011], [-7.422, 0.0, 8.011], [-11.133, 0.0, 8.011], [-14.844, 0.0, 8.011], [-18.556, 0.0, 8.011], [-22.267, 0.0, 8.011], [-24.122, 2.857, 6.991], [-27.833, 2.857, 6.991], [-1.856, 2.857, 6.991], [-5.567, 2.857, 6.991], [-9.278, 2.857, 6.991], [-12.989, 2.857, 6.991], [-16.7, 2.857, 6.991], [-20.411, 2.857, 6.991]]}}, {"contact_thickness": "8 planes", "contact_strains": [0.0116, 0.0079], "area_A2": 169.63, "weight": 0.5, "values": {"electron_barrier_eV": 0.961, "hole_barrier_eV": 0.788, "work_function_of_slab_underside_eV": 3.474, "vacuum_level_change_on_adding_sheet_eV": 1.064, "rigid_work_of_separation_J_per_m2": 2.057, "spacing_between_outer_planes_A": 2.086}, "largest_force_eV_per_A": 0.028, "structure_from_learned_potential": {"cell_A": [[0.0, 5.714, 0.0], [-29.689, 0.0, 0.0], [0.0, 0.0, 30.103]], "symbols": ["W", "Se", "Se", "W", "Se", "Se", "W", "Se", "Se", "W", "Se", "Se", "W", "Se", "Se", "W", "Se", "Se", "W", "Se", "Se", "W", "Se", "Se", "W", "Se", "Se", "W", "Se", "Se", "W", "Se", "Se", "W", "Se", "Se", "W", "Se", "Se", "W", "Se", "Se", "W", "Se", "Se", "W", "Se", "Se", "W", "Se", "Se", "W", "Se", "Se", "Y", "Y", "Y", "Y", "Y", "Y", "Y", "Y", "Y", "Y", "Y", "Y", "Y", "Y", "Y", "Y", "Y", "Y", "Y", "Y", "Y", "Y", "Y", "Y", "Y", "Y", "Y", "Y", "Y", "Y", "Y", "Y", "Y", "Y", "Y", "Y", "Y", "Y", "Y", "Y", "Y", "Y", "Y", "Y", "Y", "Y", "Y", "Y", "Y", "Y", "Y", "Y", "Y", "Y", "Y", "Y", "Y", "Y", "Y", "Y", "Y", "Y", "Y", "Y"], "positions_A": [[-29.998, 0.209, 20.559], [-30.079, 2.007, 22.276], [-29.939, 2.072, 18.807], [-31.847, 2.699, 20.556], [-31.729, 4.794, 22.094], [-31.673, 4.763, 18.985], [-26.664, 0.23, 20.769], [-26.813, 1.914, 22.623], [-26.508, 2.0, 18.889], [-28.201, 2.706, 20.679], [-28.425, 4.781, 22.218], [-28.195, 4.753, 19.089], [-23.389, 0.16, 21.077], [-23.548, 1.939, 22.83], [-23.262, 1.966, 19.302], [-25.106, 2.689, 20.934], [-25.186, 4.757, 22.494], [-24.856, 4.723, 19.35], [-20.149, 0.157, 21.325], [-20.212, 1.928, 23.095], [-20.078, 1.889, 19.463], [-21.745, 2.721, 21.224], [-21.883, 4.756, 22.82], [-21.63, 4.707, 19.674], [-16.917, 0.157, 21.336], [-16.86, 1.931, 23.104], [-16.976, 1.886, 19.474], [-18.533, 2.705, 21.35], [-18.538, 4.749, 22.96], [-18.526, 4.695, 19.803], [-13.679, 0.164, 21.103], [-13.519, 1.941, 22.858], [-13.803, 1.962, 19.319], [-15.313, 2.72, 21.241], [-15.19, 4.757, 22.84], [-15.426, 4.707, 19.695], [-10.413, 0.23, 20.791], [-10.254, 1.917, 22.641], [-10.567, 2.0, 18.914], [-11.969, 2.691, 20.958], [-11.885, 4.758, 22.522], [-12.215, 4.722, 19.376], [-7.079, 0.21, 20.571], [-6.99, 2.007, 22.288], [-7.147, 2.072, 18.817], [-8.869, 2.71, 20.696], [-8.646, 4.783, 22.235], [-8.885, 4.755, 19.106], [-3.698, 0.26, 20.525], [-3.691, 1.932, 22.395], [-3.7, 2.025, 18.617], [-5.233, 2.7, 20.562], [-5.345, 4.793, 22.102], [-5.413, 4.761, 18.987], [-0.112, -0.066, 16.986], [-3.704, -0.121, 16.889], [-7.296, -0.064, 16.994], [-10.93, -0.09, 17.081], [-14.616, 0.03, 17.246], [-18.564, 0.148, 17.236], [-22.497, 0.02, 17.243], [-26.17, -0.095, 17.064], [-27.946, 2.787, 16.358], [-1.881, 2.783, 16.325], [-5.526, 2.784, 16.327], [-9.153, 2.788, 16.359], [-12.857, 2.817, 16.368], [-16.644, 2.9, 16.338], [-20.47, 2.9, 16.338], [-24.247, 2.812, 16.371], [-27.833, 0.0, 14.183], [-1.856, 0.0, 14.183], [-5.567, 0.0, 14.183], [-9.278, 0.0, 14.183], [-12.989, 0.0, 14.183], [-16.7, 0.0, 14.183], [-20.411, 0.0, 14.183], [-24.122, 0.0, 14.183], [-25.978, 2.857, 13.244], [0.0, 2.857, 13.244], [-3.711, 2.857, 13.244], [-7.422, 2.857, 13.244], [-11.133, 2.857, 13.244], [-14.844, 2.857, 13.244], [-18.556, 2.857, 13.244], [-22.267, 2.857, 13.244], [-25.978, 0.0, 11.024], [0.0, 0.0, 11.024], [-3.711, 0.0, 11.024], [-7.422, 0.0, 11.024], [-11.133, 0.0, 11.024], [-14.844, 0.0, 11.024], [-18.556, 0.0, 11.024], [-22.267, 0.0, 11.024], [-24.122, 2.857, 10.014], [-27.833, 2.857, 10.014], [-1.856, 2.857, 10.014], [-5.567, 2.857, 10.014], [-9.278, 2.857, 10.014], [-12.989, 2.857, 10.014], [-16.7, 2.857, 10.014], [-20.411, 2.857, 10.014], [-24.122, 0.0, 8.016], [-27.833, 0.0, 8.016], [-1.856, 0.0, 8.016], [-5.567, 0.0, 8.016], [-9.278, 0.0, 8.016], [-12.989, 0.0, 8.016], [-16.7, 0.0, 8.016], [-20.411, 0.0, 8.016], [-22.267, 2.857, 7.0], [-25.978, 2.857, 7.0], [0.0, 2.857, 7.0], [-3.711, 2.857, 7.0], [-7.422, 2.857, 7.0], [-11.133, 2.857, 7.0], [-14.844, 2.857, 7.0], [-18.556, 2.857, 7.0]]}, "structure_after_dft": {"cell_A": [[0.0, 5.714, 0.0], [-29.689, 0.0, 0.0], [0.0, 0.0, 30.103]], "symbols": ["W", "Se", "Se", "W", "Se", "Se", "W", "Se", "Se", "W", "Se", "Se", "W", "Se", "Se", "W", "Se", "Se", "W", "Se", "Se", "W", "Se", "Se", "W", "Se", "Se", "W", "Se", "Se", "W", "Se", "Se", "W", "Se", "Se", "W", "Se", "Se", "W", "Se", "Se", "W", "Se", "Se", "W", "Se", "Se", "W", "Se", "Se", "W", "Se", "Se", "Y", "Y", "Y", "Y", "Y", "Y", "Y", "Y", "Y", "Y", "Y", "Y", "Y", "Y", "Y", "Y", "Y", "Y", "Y", "Y", "Y", "Y", "Y", "Y", "Y", "Y", "Y", "Y", "Y", "Y", "Y", "Y", "Y", "Y", "Y", "Y", "Y", "Y", "Y", "Y", "Y", "Y", "Y", "Y", "Y", "Y", "Y", "Y", "Y", "Y", "Y", "Y", "Y", "Y", "Y", "Y", "Y", "Y", "Y", "Y", "Y", "Y", "Y", "Y"], "positions_A": [[-29.996, 0.162, 20.59], [-30.066, 1.976, 22.292], [-29.941, 2.043, 18.825], [-31.861, 2.634, 20.598], [-31.719, 4.746, 22.127], [-31.673, 4.706, 18.998], [-26.661, 0.196, 20.781], [-26.807, 1.874, 22.629], [-26.511, 1.987, 18.817], [-28.194, 2.659, 20.694], [-28.415, 4.737, 22.233], [-28.197, 4.708, 19.078], [-23.382, 0.091, 21.034], [-23.535, 1.92, 22.737], [-23.277, 1.955, 19.258], [-25.172, 2.666, 20.905], [-25.164, 4.722, 22.481], [-24.856, 4.696, 19.284], [-20.162, 0.144, 21.266], [-20.193, 1.899, 23.049], [-20.083, 1.855, 19.338], [-21.698, 2.68, 21.173], [-21.858, 4.711, 22.772], [-21.622, 4.657, 19.601], [-16.904, 0.177, 21.27], [-16.878, 1.891, 23.091], [-16.974, 1.841, 19.283], [-18.511, 2.604, 21.292], [-18.527, 4.708, 22.874], [-18.52, 4.646, 19.755], [-13.68, 0.103, 21.054], [-13.544, 1.933, 22.754], [-13.789, 1.959, 19.28], [-15.405, 2.648, 21.188], [-15.221, 4.705, 22.774], [-15.436, 4.648, 19.633], [-10.413, 0.194, 20.8], [-10.264, 1.876, 22.647], [-10.567, 1.99, 18.834], [-11.895, 2.675, 20.923], [-11.909, 4.727, 22.505], [-12.216, 4.702, 19.311], [-7.084, 0.161, 20.599], [-7.007, 1.975, 22.301], [-7.143, 2.042, 18.834], [-8.882, 2.663, 20.709], [-8.657, 4.739, 22.248], [-8.886, 4.71, 19.09], [-3.696, 0.236, 20.581], [-3.692, 1.9, 22.447], [-3.699, 1.993, 18.615], [-5.218, 2.634, 20.602], [-5.356, 4.746, 22.131], [-5.414, 4.706, 19.001], [-0.123, -0.077, 16.992], [-3.705, -0.164, 16.89], [-7.287, -0.075, 16.997], [-10.907, -0.122, 17.03], [-14.619, 0.026, 17.228], [-18.57, 0.111, 17.208], [-22.512, 0.005, 17.211], [-26.197, -0.128, 17.017], [-27.997, 2.802, 16.424], [-1.891, 2.794, 16.415], [-5.52, 2.796, 16.417], [-9.106, 2.805, 16.426], [-12.804, 2.815, 16.497], [-16.618, 2.888, 16.388], [-20.511, 2.885, 16.394], [-24.304, 2.81, 16.501], [-27.833, 0.0, 14.174], [-1.856, 0.0, 14.174], [-5.567, 0.0, 14.174], [-9.278, 0.0, 14.174], [-12.989, 0.0, 14.174], [-16.7, 0.0, 14.174], [-20.411, 0.0, 14.174], [-24.122, 0.0, 14.174], [-25.978, 2.857, 13.321], [0.0, 2.857, 13.321], [-3.711, 2.857, 13.321], [-7.422, 2.857, 13.321], [-11.133, 2.857, 13.321], [-14.844, 2.857, 13.321], [-18.556, 2.857, 13.321], [-22.267, 2.857, 13.321], [-25.978, 0.0, 11.084], [0.0, 0.0, 11.084], [-3.711, 0.0, 11.084], [-7.422, 0.0, 11.084], [-11.133, 0.0, 11.084], [-14.844, 0.0, 11.084], [-18.556, 0.0, 11.084], [-22.267, 0.0, 11.084], [-24.122, 2.857, 10.029], [-27.833, 2.857, 10.029], [-1.856, 2.857, 10.029], [-5.567, 2.857, 10.029], [-9.278, 2.857, 10.029], [-12.989, 2.857, 10.029], [-16.7, 2.857, 10.029], [-20.411, 2.857, 10.029], [-24.122, 0.0, 8.078], [-27.833, 0.0, 8.078], [-1.856, 0.0, 8.078], [-5.567, 0.0, 8.078], [-9.278, 0.0, 8.078], [-12.989, 0.0, 8.078], [-16.7, 0.0, 8.078], [-20.411, 0.0, 8.078], [-22.267, 2.857, 6.997], [-25.978, 2.857, 6.997], [0.0, 2.857, 6.997], [-3.711, 2.857, 6.997], [-7.422, 2.857, 6.997], [-11.133, 2.857, 6.997], [-14.844, 2.857, 6.997], [-18.556, 2.857, 6.997]]}}], "notes_on_the_results": {"notes": ["in the first cell, the atoms of the sheet's lowest plane lie from 1.54 to 2.67 Å over the contact's top plane, and the barriers are means over places that differ by up to 0.33 eV", "in the second cell, the atoms of the sheet's lowest plane lie from 1.54 to 2.68 Å over the contact's top plane, and the barriers are means over places that differ by up to 0.29 eV", "the sheet is bound by over 2 J/m², so mixed states probably fill its gap, and the barriers only say where the free sheet's edges would lie"]}, "run_times": ["starting structure from the learned potential PET-MAD, 2 runs (102 to 118 atoms): 72 to 73 s each on 16 vCPUs (AMD EPYC, Intel Xeon).", "r²SCAN+rVV10 relaxation in our DFT code, 2 runs (102 to 118 atoms): 1,373 to 3,250 s each on 60 vCPUs (AMD EPYC).", "r²SCAN+rVV10 single point in our DFT code, 2 runs (102 to 118 atoms): 153 to 234 s each on 60 vCPUs (AMD EPYC).", "r²SCAN+rVV10 single points on the whole and its two parts in our DFT code, 2 runs (102 to 118 atoms): 264 to 683 s each on 60 vCPUs (AMD EPYC)."]}